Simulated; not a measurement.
{"material": "Two layers of BiTeCl (Te–Bi–Cl from the bottom), parallel", "series": ["One layer on BiTeCl (Te–Bi–Cl from the bottom), parallel, on a common lattice: the upper layer changes", "BiTeCl (Te–Bi–Cl from the bottom) on one layer, parallel, on a common lattice: the lower layer changes"], "method": "Plane-wave PAW DFT in VASP, with static nuclei and a dipole correction, for a free-standing stack. It's relaxed in r²SCAN+rVV10 at 380 eV and 9×9 k-points, and again in each of rev-vdW-DF2, optB86b-vdW and LDA, on that method's own lattice. The lattice is the lone layer's. HSE06-D3(BJ) gives single points on the r²SCAN+rVV10 structures, at 350 eV and 6×6 k-points. Levels are generalised Kohn–Sham ones, on the mesh and the lines of symmetry, or for HSE06 on its mesh and at the main method's edges and valleys. Spin–orbit coupling is left out unless it's named, and starts with spin were tried in r²SCAN+rVV10. Each layer's type of structure is assumed, and it may never have been made in that form. The whole upper layer is shifted along the cell's long diagonal, and at each shift only its mean place in the plane is held. Each stacking keeps its symmetry, which in the hollows is threefold. Barriers and stresses are read from a Fourier series through those energies and slopes. Real bilayers switch by moving their walls, so the barrier gives no coercive field. The FFT grids are set by hand, so that compared runs share them, and VASP warns wherever one is under its accurate size.", "definitions": "In the eclipsed stacking the facing anions lie over each other, and the hollow ones are a third and two thirds of the cell's long diagonal from it. A stacking's letters are its planes' sites from the bottom, with capitals for the anions and a space between layers. Two layers are parallel if the sites run the same way from the first plane of each to its second. The binding energy is against the layers alone on the same lattice, per area of one interface, and a spacing is between the facing planes of atoms. The potential's step is the electrostatic potential in the vacuum above less that below, and so is positive where the dipole points up. An electron's vacuum level is that much higher below than above. The polarisation is the dipole per area, which is ε₀ times the step. The moved electrons are those that cross the middle of a gap as the layers are put together.", "known_errors": ["Against measurements, r²SCAN+rVV10's mean absolute error, as a share of their mean, is 16% for the steps of BN's and four dichalcogenides' parallel stacks of 2 to 6 layers (chiefly Wang et al., arXiv:2108.07659, and Cao et al., arXiv:2407.20303; 14 values, mostly too low; 18% in changes between like cases, with 13 of 16 the right way; mark met); 2.8% for a BN bilayer's steps up to 1.7 GPa (arXiv:2609.30491; 5 values, mostly too high; 13% in changes between like cases, with 10 of 10 the right way; mark met); 6% for the splittings at K between the layers of WSe₂ (2 values; 36% in changes between like cases, with 1 of 1 the right way; mark met); 7% for bilayers' shear modes (10 values, mostly too low; 29% in changes between like cases, with 4 of 4 the right way; mark met); 6% for their breathing modes (7 values, mostly too low; 48% in changes between like cases, with 5 of 5 the right way; mark met); 51% for a shear wall's width in WS₂ (Weston et al., arXiv:1911.12664, who don't define it; 1 value, too high; mark missed); 0.3% for hexagonal layers' lattice constants, against their bulk crystals' (11 values, mostly too high; 2.2% in changes between like cases, with 53 of 53 the right way; mark met); 1.6% for the distances between layers' middles, against their bulk crystals' (13 values, mostly too high; 3.4% in changes between like cases, with 67 of 67 the right way; mark met). The marks are our own, and were set beforehand.", "Barriers and binding energies weren't checked against measurements. In an early sample of these bilayers, the bridge's energy differs from the RPA's by 6% (40 cases, and 30% at worst) in r²SCAN+rVV10, and by 77% (40 cases, mostly above, and 124% at worst) in HSE06-D3(BJ). Neither the RPA nor HSE06-D3(BJ) has its own spacings, on which that energy depends steeply.", "The LDA has no long-range dispersion. Its binding energies in an early sample of bilayers differ from r²SCAN+rVV10's by 34% (144 cases, mostly below, and 50% at worst).", "In an early sample, Quantum ESPRESSO differs from VASP by 7% (47 cases, mostly below, and at worst −9.9 against +1.9 mV) in the step, and 11% (56 cases, mostly below, and 18% at worst) in the bridge's energy. Each such percentage is the sum of the differences' sizes over the sum of the values'. A later case can differ by more than the sample's worst.", "A Janus layer's own step differs between the codes through Quantum ESPRESSO's potentials, which were made for PBE. In one MoSSe layer its step is 11% under VASP's with PseudoDojo's and 5% over with SG15's, while harder potentials move VASP's by under 2%.", "Band edges and gaps weren't checked against measurements. These methods' gaps, HSE06's included, are usually under a free layer's quasiparticle gap.", "That coupling would move an edge on those atoms by tenths of an eV, and usually narrow the gap."], "layers_from_the_bottom": [{"layer": "BiTeCl (Te–Bi–Cl from the bottom)", "structure": "octahedral (T)", "r²SCAN+rVV10": {"own_lattice_constant_A": 4.247, "strain_percent": 0.0, "size_of_its_own_step_V": 0.98}}], "symmetry": "The two hollow stackings aren't related by symmetry, so they can differ in energy, and their dipoles needn't be opposite.", "lattice_constant_A": {"r²SCAN+rVV10": 4.247, "rev-vdW-DF2": 4.25, "optB86b-vdW": 4.236, "LDA": 4.183}, "binding_energy_in_the_lower_hollow_meV_per_A2": {"r²SCAN+rVV10": 12.75, "LDA": 9.51}, "stackings": {"first hollow": {"sites": "AbC AbC", "spacing_A": {"r²SCAN+rVV10": 3.04, "rev-vdW-DF2": 2.949, "optB86b-vdW": 2.96, "LDA": 2.789}, "potential's_step_mV": {"r²SCAN+rVV10": -1933.0, "rev-vdW-DF2": -1961.2, "optB86b-vdW": -1975.5, "LDA": -1717.1, "HSE06-D3(BJ)": -2081.3}, "upward_force_left_on_the_upper_layer_eV_per_A_per_cell": {"HSE06-D3(BJ)": -0.096}, "electrons_moved_up_1e12_per_cm2": {"r²SCAN+rVV10": [-1.27]}, "shear_mode_of_rigid_layers_per_cm": {"r²SCAN+rVV10": 13.4, "rev-vdW-DF2": 14.2, "optB86b-vdW": 14.1, "LDA": 15.6}, "breathing_mode_of_rigid_layers_per_cm": {"r²SCAN+rVV10": 22.2, "rev-vdW-DF2": 22.6, "optB86b-vdW": 22.6, "LDA": 24.5}, "gap_eV": {"r²SCAN+rVV10": 1.198, "rev-vdW-DF2": 0.92, "optB86b-vdW": 0.938, "LDA": 1.021, "HSE06": 1.446}, "valence_and_conduction_edges_against_the_vacuum_above_eV": {"r²SCAN+rVV10": [-7.101, -5.903], "rev-vdW-DF2": [-7.046, -6.126], "optB86b-vdW": [-6.99, -6.053], "LDA": [-6.925, -5.903], "HSE06": [-7.373, -5.927]}, "their_places": {"r²SCAN+rVV10": ["0.28 of the way from Γ to K, with 4% and 96% on the layers from the bottom", "Γ, with 94% and 6% on the layers from the bottom"], "HSE06": ["0.28 of the way from Γ to K, with 3% and 97% on the layers from the bottom", "Γ, with 95% and 5% on the layers from the bottom"]}}, "second hollow": {"sites": "AbC BcA", "energy_over_the_first_hollow_meV_per_cell": {"r²SCAN+rVV10": 0.54, "optB86b-vdW": 6.63, "LDA": 6.29, "HSE06-D3(BJ)": 9.94}, "spacing_A": {"r²SCAN+rVV10": 3.082, "rev-vdW-DF2": 3.034, "optB86b-vdW": 3.039, "LDA": 2.869}, "potential's_step_mV": {"r²SCAN+rVV10": -1873.6, "rev-vdW-DF2": -1905.6, "optB86b-vdW": -1925.0, "LDA": -1636.1, "HSE06-D3(BJ)": -2018.0}, "upward_force_left_on_the_upper_layer_eV_per_A_per_cell": {"HSE06-D3(BJ)": -0.083}, "electrons_moved_up_1e12_per_cm2": {"r²SCAN+rVV10": [-2.66]}, "shear_mode_of_rigid_layers_per_cm": {"r²SCAN+rVV10": 12.8, "rev-vdW-DF2": 12.3, "optB86b-vdW": 12.3, "LDA": 13.5}, "breathing_mode_of_rigid_layers_per_cm": {"r²SCAN+rVV10": 23.1, "rev-vdW-DF2": 22.9, "optB86b-vdW": 23.0, "LDA": 25.0}, "gap_eV": {"r²SCAN+rVV10": 1.266, "rev-vdW-DF2": 0.963, "optB86b-vdW": 0.978, "LDA": 1.085, "HSE06": 1.513}, "valence_and_conduction_edges_against_the_vacuum_above_eV": {"r²SCAN+rVV10": [-7.103, -5.837], "rev-vdW-DF2": [-7.03, -6.067], "optB86b-vdW": [-6.976, -5.998], "LDA": [-6.905, -5.82], "HSE06": [-7.373, -5.86]}, "their_places": {"r²SCAN+rVV10": ["0.24 of the way from Γ to K, with 5% and 95% on the layers from the bottom", "Γ, with 94% and 6% on the layers from the bottom"], "HSE06": ["0.24 of the way from Γ to K, with 4% and 96% on the layers from the bottom", "Γ, with 95% and 5% on the layers from the bottom"]}}, "bridge": {"sites": "midway between the hollows", "energy_over_the_first_hollow_meV_per_cell": {"r²SCAN+rVV10": 20.77, "LDA": 25.21, "HSE06-D3(BJ)": 37.61}, "spacing_A": {"r²SCAN+rVV10": 3.225, "LDA": 3.007}, "potential's_step_mV": {"r²SCAN+rVV10": -1921.7, "LDA": -1695.4, "HSE06-D3(BJ)": -2072.1}, "upward_force_left_on_the_upper_layer_eV_per_A_per_cell": {"HSE06-D3(BJ)": -0.085}}, "eclipsed": {"sites": "AbC CaB", "energy_over_the_first_hollow_meV_per_cell": {"r²SCAN+rVV10": 85.52, "optB86b-vdW": 93.55, "LDA": 80.07, "HSE06-D3(BJ)": 142.39}, "spacing_A": {"r²SCAN+rVV10": 3.884, "rev-vdW-DF2": 3.798, "optB86b-vdW": 3.787, "LDA": 3.678}, "potential's_step_mV": {"r²SCAN+rVV10": -1965.0, "rev-vdW-DF2": -2003.0, "optB86b-vdW": -2017.8, "LDA": -1741.4, "HSE06-D3(BJ)": -2122.5}, "upward_force_left_on_the_upper_layer_eV_per_A_per_cell": {"HSE06-D3(BJ)": -0.066}}}, "sliding_between_the_hollows": {"change_in_the_step_from_the_first_to_the_second_mV": {"r²SCAN+rVV10": 59.4, "rev-vdW-DF2": 55.7, "optB86b-vdW": 50.5, "LDA": 81.0, "HSE06-D3(BJ)": 63.3}, "half_the_change_in_polarisation_pC_per_m": {"r²SCAN+rVV10": 0.263, "rev-vdW-DF2": 0.246, "optB86b-vdW": 0.223, "LDA": 0.358, "HSE06-D3(BJ)": 0.28}, "methods_agree_on_that_change's_sign": "yes", "methods_agree_on_the_lower_hollow": "yes", "barrier_from_the_lower_hollow_meV_per_cell": {"r²SCAN+rVV10": 20.77, "LDA": 25.23}, "barrier_from_the_lower_hollow_meV_per_A2": {"r²SCAN+rVV10": 1.33, "LDA": 1.665}, "barrier_from_the_higher_hollow_meV_per_cell": {"r²SCAN+rVV10": 20.24, "LDA": 18.94}, "largest_shear_stress_out_of_the_lower_hollow_MPa": {"r²SCAN+rVV10": 279.0, "optB86b-vdW": 318.0, "LDA": 356.0}}, "r²SCAN+rVV10_along_the_long_diagonal": {"shift_from_the_eclipsed_stacking_A": [0.0, 1.226, 2.452, 3.065, 3.678, 4.291, 4.904, 6.13], "energy_meV_per_cell": [85.52, 58.23, 0.0, 12.3, 20.77, 12.25, 0.54, 57.84], "spacing_A": [3.884, 3.56, 3.04, 3.145, 3.225, 3.168, 3.082, 3.565], "potential's_step_mV": [-1965.0, -1951.8, -1933.0, -1931.8, -1921.7, -1895.0, -1873.6, -1944.5]}, "r²SCAN+rVV10_structure_in_the_first_hollow": {"cell_A": [[3.6778, -2.1234, 0.0], [3.6778, 2.1234, 0.0], [0.0, 0.0, 24.0]], "fractional_positions": {"Te": "0.0000 0.0000 0.2957; 0.0000 0.0000 0.5633", "Bi": "0.3333 0.3333 0.3693; 0.3333 0.3333 0.6370", "Cl": "0.6667 0.6667 0.4366; 0.6667 0.6667 0.7045"}}, "run_times": ["r²SCAN+rVV10 relaxation in VASP, 6 runs (3 to 6 atoms): 80 to 355 s each on 8 vCPUs (AMD EPYC, Intel Xeon).", "r²SCAN+rVV10 relaxation in VASP, 6 runs (6 atoms): 288 to 643 s each on 16 vCPUs (AMD EPYC, Intel Xeon).", "r²SCAN+rVV10 single point and bands in VASP, 2 runs (6 atoms): 163 to 207 s each on 16 vCPUs (Intel Xeon).", "r²SCAN+rVV10 single points in VASP, 2 runs (6 atoms): 631 to 1,426 s each on 8 vCPUs (AMD EPYC).", "rev-vdW-DF2 relaxation in VASP, 10 runs (3 to 6 atoms): 65 to 395 s each on 8 vCPUs (AMD EPYC, Intel Xeon).", "rev-vdW-DF2 single point and bands in VASP, 2 runs (6 atoms): 140 to 252 s each on 8 vCPUs (AMD EPYC, Intel Xeon).", "rev-vdW-DF2 single point and bands with spin–orbit coupling in VASP, 2 runs (6 atoms): 372 to 453 s each on 16 vCPUs (AMD EPYC).", "rev-vdW-DF2 single points in VASP, 2 runs (6 atoms): 244 to 317 s each on 8 vCPUs (AMD EPYC, Intel Xeon).", "optB86b-vdW relaxation in VASP, 10 runs (3 to 6 atoms): 35 to 476 s each on 8 vCPUs (AMD EPYC, Intel Xeon).", "optB86b-vdW single point and bands in VASP, 2 runs (6 atoms): 135 to 141 s each on 8 vCPUs (AMD EPYC).", "optB86b-vdW single points in VASP, 2 runs (6 atoms): 222 to 294 s each on 8 vCPUs (AMD EPYC).", "LDA relaxation in VASP, 10 runs (3 to 6 atoms): 18 to 411 s each on 8 vCPUs (AMD EPYC, Intel Xeon).", "LDA single point and bands in VASP, 2 runs (6 atoms): 131 to 282 s each on 8 vCPUs (AMD EPYC).", "LDA single points in VASP, 2 runs (6 atoms): 126 to 144 s each on 8 vCPUs (AMD EPYC).", "HSE06-D3(BJ) single point in VASP, 4 runs (6 atoms): 283 to 577 s each on 32 vCPUs (AMD EPYC).", "r²SCAN+rVV10 single points with spin in VASP, 2 runs (6 atoms): 364 to 641 s each on 8 vCPUs (AMD EPYC).", "r²SCAN+rVV10 single points of the layers, together and alone, in VASP, 2 runs (6 atoms): 266 to 347 s each on 8 vCPUs (AMD EPYC, Intel Xeon)."]}